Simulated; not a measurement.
{"formula": "La6Au2NS", "space_group": "P2_1/c", "property": "electric field gradients and quadrupole couplings", "method": {"name": "r²SCAN+rVV10", "program": "dft", "known_error": "These runs use the DFT code's usual PAW data, as the ground state did."}, "notes": ["The gradients are for atoms at rest. Vzz is the tensor's principal value of largest size. A coupling is the size of eQVzz/h, for the isotope's tabulated quadrupole moment Q (Stone, IAEA, INDC(NDS)-0833, 2021). A site's number counts its element's sites in the structure's order.", "Spin–orbit coupling is left out, which can move the gradients at and beside Au. In our tests it moved some heavy elements' by next to nothing, and Bi's in Bi₂Se₃ by over half.", "The gradients are those of the magnetic state, whose order, uneven filling of the orbitals or slight distortion can give a site a gradient or an asymmetry that the structure's symmetry forbids. Where it makes a site's atoms differ, the largest is given. An NQR line leaves out the hyperfine field of that order, which would split it."], "caution": "Some of these results are doubtful; see the notes after them.", "structure": {"cell": {"a": 6.95, "b": 7.584, "c": 12.473, "beta": 122.55}, "sites": [["La", "4e", 0.1082, 0.2102, 0.4396], ["La", "4e", 0.2438, 0.6737, 0.4409], ["La", "4e", 0.3633, 0.0307, 0.2362], ["Au", "4e", 0.1888, 0.094, 0.7396], ["N", "2a", 0, 0, 0], ["S", "2d", 0.5, 0, 0.5]], "relaxed_in": "r²SCAN+rVV10", "starting_structure": "a calculated one from the Alexandria database"}, "values": {"sites": {"La1": {"Vzz_1e21_V_per_m2": -16.7, "asymmetry": 0.36, "isotope": "139La", "quadrupole_coupling_size_MHz": 83.0, "highest_NQR_line_MHz": 17.6}, "La2": {"Vzz_1e21_V_per_m2": -16.7, "asymmetry": 0.17, "isotope": "139La", "quadrupole_coupling_size_MHz": 83.1, "highest_NQR_line_MHz": 17.7}, "La3": {"Vzz_1e21_V_per_m2": -13.1, "asymmetry": 0.85, "isotope": "139La", "quadrupole_coupling_size_MHz": 65.2, "highest_NQR_line_MHz": 12.9}, "Au": {"Vzz_1e21_V_per_m2": 16.2, "asymmetry": 0.46, "Vzz_axis": "at 60° to its shortest bond (to La)", "isotope": "197Au", "quadrupole_coupling_size_MHz": 214, "highest_NQR_line_MHz": 111}, "N": {"Vzz_1e21_V_per_m2": 1.16, "asymmetry": 0.17, "isotope": "14N", "quadrupole_coupling_size_MHz": 0.573, "highest_NQR_line_MHz": 0.454}, "S": {"Vzz_1e21_V_per_m2": -0.65, "asymmetry": 0.75, "isotope": "33S", "quadrupole_coupling_size_MHz": 1.09, "highest_NQR_line_MHz": 0.594}}}, "ground_state": {"method": "r²SCAN+rVV10", "program": "dft", "energy_above_hull_meV_per_atom": 36, "magnetic_order": "ferromagnetic", "kind_of_order_is_decided_in_this_method": false}, "notes_on_the_results": {"notes": ["By Löwdin's projections in the DFT code, Au's d orbitals hold 9.52 electrons, and dxy + dx²−y² − (dxz + dyz)/2 − dz² is +0.01, with z along the axis of Vzz. These counts move charge from anions to cations, so they compare only between sites with like neighbours, and to about 0.03 electron. A positive imbalance makes Vzz more positive, but uneven p orbitals, which aren't counted, often outweigh it.", "The gradient at Au is less sure than the known error says. Those of linear gold(I) were 11 to 38% too small, and those of square-planar gold(III) up to 1.9 mm/s off, most of all where the measured one is near zero.", "At La1, La2, La3, N and S, a coarser mesh of k-points may change the gradient by up to a quarter, or by 0.04 × 10²¹ V/m² where it is small.", "Where the asymmetry is near 1, Vzz's sign and axis say little.", "The remaining notes are on the crystal's structure and ground state.", "The magnetic order is undecided, since the lowest states are too close to rank with confidence. DFT often gives a metal weak moments that the real one lacks, so this one's may not be real."]}, "run_times": {"this_property": ["r²SCAN+rVV10 single point with electric field gradients (20 atoms, 350 k-points, spin-polarised): 13 min on 16 vCPUs (Intel Xeon).", "r²SCAN+rVV10 single point with electric field gradients on a coarser k-mesh as a check (20 atoms, 168 k-points, spin-polarised): 7.9 min on 16 vCPUs (Intel Xeon).", "r²SCAN+rVV10 single point (20 atoms, 168 k-points, spin-polarised): 5.3 min on 16 vCPUs (Intel Xeon).", "Together these used 7.1 vCPU-hours."]}}